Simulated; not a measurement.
{"material": "amorphous SiO₂/largely crystalline HfO₂ with an oxide layer of 75% Ac and 25% Pm", "family": "dipole layers between amorphous silica and largely crystalline hafnia", "design": {"dopant": "Ac", "codopant": "Pm", "share": 25}, "added_cations_1e14_per_cm2": {"Ac": 5.44, "Pm": 1.81}, "method": "Learned potentials made this structure. NEP89 quenched the two films, and PET-MAD relaxed them, and then, with every mass set to 25 u, melted the middle of the stack at 5000 K, held it at 3200 K for 4.5 ps, cooled it to 1400 K in 9 ps and then to 100 K, and relaxed it. r²SCAN in our DFT code at 500 eV (PAW, Γ point, dipole correction) then relaxed it for up to 12 steps, towards 0.12 eV/Å. Atoms tagged 0 stayed where the potentials put them, and those tagged 2 moved as one body. The undoped stacks' and crystalline oxides' values were calculated beforehand in our DFT code, with the same PAW files. A threshold shift is the vacuum step of a blank, which is the same stack with a layer of HfO₂, less this stack's. The learned potential is poor for open 4f shells, so it melted La in place of Pm, and only the DFT relaxation tells the two apart. There Pm is trivalent, with its 4f electrons held in the core, so their levels are left out of the gap.", "check_against_measurements": "This method missed its check: for six elements, differences between mean shifts were 0.32 V off, where 0.25 was allowed and predicting no change gives 0.44. That supports a large change's direction, and not its size. The other quantities are unchecked. No measured shift was compared for Ac. No measured shift was compared for Pm.", "limits": "There is no silicon channel, gate metal or fixed charge, and the layer was put at the interface by hand. The potentials have no explicit long-range electrostatics. PET-MAD's energies favour large dipoles more than r²SCAN's do, so it probably exaggerates differences between layers. The slab's free faces can set its gap. The melt's height is fixed by an assumed volume for each oxide, which the added thickness mostly repeats.", "note": "This is one small glass. Its step scatters from glass to glass by 0.6 to 1.2 V, depending on the layer, so only the mean of many is a prediction. A state's shares are as our DFT code divides it among the atoms, and another division would give other shares.", "caution": "Some of these results are doubtful; see the notes after them.", "zero_of_the_shifts": "The blank only adds HfO₂ to HfO₂, which should shift nothing, yet its vacuum step lies 0.26 ± 0.05 V from that of the stack with no layer, for an unknown cause. So the zero of these shifts is unsure by about that much, and those from the blank were mostly more negative than the measured ones.", "threshold_shift_of_all_cells_V": {"mean": -0.536, "standard_error": 0.059, "cells": 127, "mean_from_the_stack_with_no_layer": -0.267}, "r2SCAN": {"vacuum_step_hafnia_less_silica_eV": -1.556, "slab_gap_eV": 3.723, "highest_filled_state_shares": {"O": 0.95, "Si": 0.03, "Hf": 0.0, "Ac": 0.02, "Pm": 0.0}, "lowest_empty_state_shares": {"O": 0.41, "Si": 0.0, "Hf": 0.59, "Ac": 0.0, "Pm": 0.0}, "threshold_shift_V": 0.031, "largest_force_left_eV_per_angstrom": 0.565, "dopants": {"Ac": {"effective_coordination_number": 5.64, "oxygen_bond_angstrom": 2.526, "share_of_its_oxygens_on_Si": 0.74, "share_of_its_oxygens_on_Hf": 0.22}, "Pm": {"effective_coordination_number": 3.9, "oxygen_bond_angstrom": 2.323, "share_of_its_oxygens_on_Si": 0.43, "share_of_its_oxygens_on_Hf": 0.43}}, "Si_O_Si_bridges": 39, "oxygens_on_one_Si": 18, "O_O_bonds": 0}, "structure_from_the_learned_potentials": {"cell_angstrom": [10.5, 10.5, 30.0], "elements": "O Si Si O O O Si O O O O Si O Si Si O Si Si O O O Si Si O O O O O O O O O Si O O O Si Si O O O Si O O O O Si O Si O Si O O O O Si O O Si Si O O Si Si O O Si O Si O O O Hf O O Hf O O Hf O O O Hf Hf Hf O O Hf O O Hf O O Hf O O O Hf O O O O O O Hf Hf O O O O O O O O O O O Hf Hf O O O O O O Hf Hf O O Hf O O Hf Hf Hf O O O O Hf O Hf Hf Hf O Ac Ac O Ac O O O O O Ac Pm O Ac O O Pm Ac O O", "tags": "11011110011110101111101110110111100101000000001100000110011111001001000012212211222112212211122211111112211121121222122111212212221122222111122111111111111111111111", "positions_angstrom": [[1.591, 2.44, 9.46], [1.884, 8.202, 9.554], [0.545, 3.571, 8.99], [9.841, 1.156, 10.473], [0.013, 4.147, 10.462], [5.091, 1.912, 10.192], [4.893, 2.218, 15.606], [4.433, 6.752, 5.404], [5.133, 9.379, 5.9], [8.696, 9.378, 10.699], [4.87, 5.546, 9.625], [8.438, 6.452, 11.526], [3.429, 10.412, 12.608], [8.955, 9.348, 7.04], [4.109, 9.376, 11.501], [5.259, 4.156, 5.46], [2.093, 6.496, 17.195], [3.175, 0.326, 14.218], [9.397, 7.504, 12.32], [6.252, 1.337, 15.461], [9.949, 2.589, 12.79], [8.358, 6.497, 8.294], [5.986, 7.676, 13.188], [5.183, 3.773, 15.373], [0.024, 9.9, 12.504], [4.256, 7.725, 7.841], [8.664, 6.512, 9.923], [0.568, 8.191, 10.464], [6.817, 6.023, 8.217], [4.998, 3.777, 12.143], [6.938, 6.714, 12.134], [4.668, 8.102, 12.298], [5.788, 0.583, 9.582], [9.848, 2.943, 8.016], [9.446, 10.3, 8.254], [6.985, 2.151, 12.205], [4.066, 5.213, 5.838], [10.001, 8.779, 11.506], [5.896, 3.523, 7.87], [5.955, 1.586, 5.944], [10.474, 4.151, 5.727], [6.244, 3.152, 6.324], [1.408, 8.662, 8.077], [2.59, 8.597, 5.836], [10.284, 9.016, 6.115], [8.441, 7.936, 7.614], [5.929, 2.91, 11.19], [2.884, 9.213, 10.408], [6.064, 0.06, 6.558], [7.864, 3.404, 6.137], [1.165, 8.214, 6.544], [2.559, 4.74, 5.39], [1.379, 4.453, 7.893], [7.375, 0.797, 9.596], [0.961, 4.546, 13.033], [1.242, 4.994, 6.341], [0.971, 6.608, 6.373], [2.549, 6.732, 9.482], [10.246, 4.065, 12.102], [8.863, 0.209, 9.7], [5.36, 9.934, 10.654], [6.808, 3.968, 10.209], [9.262, 3.897, 6.802], [3.867, 6.323, 8.63], [5.545, 6.631, 14.329], [5.434, 0.229, 8.058], [4.122, 8.143, 6.243], [1.618, 0.717, 14.493], [6.134, 4.733, 8.931], [9.126, 5.378, 7.444], [7.634, 10.082, 6.401], [3.843, 5.244, 7.437], [3.831, 2.276, 19.044], [5.573, 7.685, 22.793], [5.572, 10.408, 22.6], [0.297, 2.324, 19.058], [9.072, 7.685, 22.792], [7.324, 5.199, 24.555], [0.264, 7.58, 19.317], [5.597, 6.282, 19.045], [9.075, 10.408, 22.6], [0.322, 2.758, 24.605], [9.072, 3.906, 24.182], [9.072, 4.894, 20.456], [7.359, 2.314, 19.329], [3.821, 5.199, 24.555], [9.07, 2.434, 22.792], [3.815, 7.618, 19.379], [3.822, 8.007, 24.607], [7.322, 2.757, 24.61], [9.099, 10.194, 20.454], [0.317, 1.075, 20.847], [4.032, 1.97, 16.962], [9.074, 9.155, 24.183], [0.323, 8.007, 24.606], [0.323, 10.45, 24.557], [1.991, 0.871, 18.833], [2.086, 4.782, 20.471], [7.335, 9.059, 20.617], [9.277, 9.785, 15.463], [9.16, 8.785, 18.805], [3.828, 9.065, 20.795], [0.281, 9.032, 20.756], [0.321, 5.2, 24.555], [2.073, 3.905, 24.181], [7.383, 7.582, 19.238], [3.752, 6.272, 20.9], [7.315, 3.749, 20.772], [7.322, 10.448, 24.557], [3.849, 1.076, 20.773], [5.669, 3.519, 18.79], [9.074, 5.159, 22.597], [3.873, 3.742, 20.602], [2.073, 10.408, 22.6], [5.573, 5.159, 22.599], [5.573, 2.434, 22.794], [7.323, 1.068, 20.94], [5.573, 3.906, 24.182], [7.322, 6.57, 23.081], [2.121, 3.411, 18.869], [0.718, 7.414, 17.063], [0.34, 6.284, 20.894], [2.073, 2.433, 22.792], [6.818, 8.932, 13.795], [3.822, 2.758, 24.608], [3.822, 1.319, 23.083], [5.596, 4.854, 20.503], [7.323, 8.007, 24.609], [2.072, 5.159, 22.598], [2.073, 9.155, 24.182], [0.325, 3.766, 20.611], [2.05, 8.675, 19.032], [0.322, 6.569, 23.081], [5.573, 9.155, 24.183], [0.321, 1.319, 23.082], [2.072, 7.685, 22.79], [3.822, 10.449, 24.558], [5.451, 8.793, 18.893], [5.756, 0.918, 18.838], [2.042, 10.184, 20.48], [1.989, 6.119, 18.846], [7.322, 1.319, 23.083], [3.822, 6.57, 23.081], [5.565, 10.191, 20.481], [9.024, 0.993, 18.898], [5.625, 5.701, 16.66], [1.484, 3.322, 15.057], [2.125, 5.252, 16.219], [5.745, 9.77, 16.584], [9.004, 3.494, 18.896], [9.045, 6.287, 18.934], [7.848, 5.509, 15.527], [7.104, 7.724, 17.125], [3.566, 7.235, 17.241], [8.374, 0.445, 13.35], [0.648, 10.377, 16.59], [3.758, 9.79, 15.269], [1.39, 1.359, 11.403], [7.349, 6.295, 20.907], [3.846, 1.833, 14.366], [8.976, 7.358, 15.854], [6.743, 4.388, 13.593], [8.865, 5.01, 12.197], [0.4, 2.107, 16.91]]}, "structure_after_r2SCAN": {"cell_angstrom": [10.5, 10.5, 30.0], "elements": "O Si Si O O O Si O O O O Si O Si Si O Si Si O O O Si Si O O O O O O O O O Si O O O Si Si O O O Si O O O O Si O Si O Si O O O O Si O O Si Si O O Si Si O O Si O Si O O O Hf O O Hf O O Hf O O O Hf Hf Hf O O Hf O O Hf O O Hf O O O Hf O O O O O O Hf Hf O O O O O O O O O O O Hf Hf O O O O O O Hf Hf O O Hf O O Hf Hf Hf O O O O Hf O Hf Hf Hf O Ac Ac O Ac O O O O O Ac Pm O Ac O O Pm Ac O O", "tags": "11011110011110101111101110110111100101000000001100000110011111001001000012212211222112212211122211111112211121121222122111212212221122222111122111111111111111111111", "positions_angstrom": [[1.613, 2.43, 9.35], [1.919, 8.204, 9.528], [0.545, 3.571, 8.99], [9.812, 1.31, 10.498], [0.004, 4.136, 10.426], [5.039, 1.951, 10.105], [5.181, 2.377, 15.365], [4.433, 6.752, 5.404], [5.133, 9.379, 5.9], [8.805, 9.505, 10.689], [4.874, 5.55, 9.616], [8.575, 6.69, 11.478], [3.493, 10.515, 12.407], [8.955, 9.348, 7.04], [4.14, 9.424, 11.345], [5.259, 4.156, 5.46], [2.426, 7.1, 16.753], [3.247, 0.524, 13.961], [9.463, 7.747, 12.348], [6.535, 1.498, 15.358], [9.603, 2.801, 12.758], [8.358, 6.497, 8.294], [6.01, 7.805, 12.973], [5.34, 3.943, 15.092], [0.27, 10.067, 12.377], [4.256, 7.725, 7.841], [8.759, 6.623, 9.879], [0.633, 8.164, 10.475], [6.817, 6.023, 8.217], [4.932, 3.895, 12.07], [7.036, 6.929, 11.957], [4.635, 8.117, 12.124], [5.825, 0.65, 9.547], [9.848, 2.943, 8.016], [9.446, 10.3, 8.254], [6.823, 2.157, 12.13], [4.066, 5.213, 5.838], [10.151, 8.938, 11.471], [5.896, 3.523, 7.87], [5.955, 1.586, 5.944], [10.474, 4.151, 5.727], [6.244, 3.152, 6.324], [1.408, 8.662, 8.077], [2.59, 8.597, 5.836], [10.284, 9.016, 6.115], [8.441, 7.936, 7.614], [5.805, 2.956, 11.146], [2.951, 9.246, 10.251], [6.064, 0.06, 6.558], [7.864, 3.404, 6.137], [1.165, 8.214, 6.544], [2.559, 4.74, 5.39], [1.379, 4.453, 7.893], [7.407, 0.887, 9.536], [1.144, 4.312, 12.824], [1.242, 4.994, 6.341], [0.971, 6.608, 6.373], [2.549, 6.718, 9.474], [10.234, 4.12, 12.058], [8.911, 0.334, 9.673], [5.448, 9.967, 10.588], [6.797, 3.982, 10.214], [9.262, 3.897, 6.802], [3.867, 6.323, 8.63], [5.648, 6.768, 14.133], [5.434, 0.229, 8.058], [4.122, 8.143, 6.243], [1.765, 1.18, 14.111], [6.134, 4.733, 8.931], [9.126, 5.378, 7.444], [7.634, 10.082, 6.401], [3.843, 5.244, 7.437], [4.081, 2.707, 18.676], [5.877, 8.186, 22.354], [5.876, 10.91, 22.16], [0.598, 2.78, 18.596], [9.376, 8.186, 22.352], [7.628, 5.7, 24.115], [0.587, 8.12, 18.91], [5.878, 6.822, 18.704], [9.379, 10.909, 22.161], [0.626, 3.259, 24.165], [9.376, 4.407, 23.742], [9.393, 5.4, 19.974], [7.657, 2.822, 18.891], [4.125, 5.7, 24.116], [9.374, 2.935, 22.352], [4.144, 8.133, 18.981], [4.126, 8.508, 24.167], [7.626, 3.258, 24.171], [9.394, 10.707, 20.03], [0.602, 1.571, 20.426], [4.188, 2.25, 16.644], [9.378, 9.656, 23.744], [0.627, 8.508, 24.167], [0.627, 10.951, 24.118], [2.366, 1.427, 18.535], [2.378, 5.293, 19.987], [7.63, 9.576, 20.216], [9.568, 9.863, 15.162], [9.464, 9.294, 18.427], [4.157, 9.56, 20.396], [0.591, 9.535, 20.358], [0.625, 5.701, 24.116], [2.377, 4.406, 23.742], [7.674, 8.111, 18.826], [4.026, 6.767, 20.482], [7.632, 4.258, 20.328], [7.626, 10.949, 24.118], [4.132, 1.568, 20.444], [5.995, 4.093, 18.33], [9.378, 5.66, 22.158], [4.158, 4.239, 20.153], [2.377, 10.909, 22.161], [5.877, 5.66, 22.159], [5.877, 2.935, 22.355], [7.647, 1.582, 20.524], [5.877, 4.407, 23.742], [7.626, 7.071, 22.642], [2.412, 3.965, 18.354], [1.065, 8.057, 16.656], [0.64, 6.788, 20.453], [2.377, 2.935, 22.353], [6.669, 9.167, 13.573], [4.126, 3.259, 24.168], [4.126, 1.82, 22.644], [5.892, 5.339, 20.072], [7.627, 8.508, 24.169], [2.376, 5.66, 22.159], [2.377, 9.656, 23.743], [0.635, 4.274, 20.152], [2.376, 9.206, 18.632], [0.626, 7.07, 22.641], [5.877, 9.657, 23.744], [0.625, 1.82, 22.642], [2.376, 8.187, 22.351], [4.126, 10.95, 24.119], [5.78, 9.326, 18.469], [5.975, 1.545, 18.56], [2.358, 10.672, 20.086], [2.296, 6.671, 18.392], [7.626, 1.821, 22.644], [4.126, 7.071, 22.641], [5.878, 10.714, 20.058], [9.297, 1.513, 18.504], [5.965, 5.911, 16.392], [2.081, 3.678, 14.983], [2.354, 5.881, 15.758], [5.732, 9.736, 15.96], [9.312, 4.02, 18.429], [9.389, 6.801, 18.43], [8.094, 5.761, 15.238], [7.391, 8.066, 16.763], [3.94, 7.76, 16.844], [8.452, 0.693, 13.115], [0.922, 10.627, 16.048], [3.406, 9.935, 15.122], [1.445, 1.639, 11.435], [7.7, 6.8, 20.463], [4.232, 1.814, 14.128], [9.294, 7.586, 15.702], [6.934, 4.552, 13.312], [9.059, 5.291, 12.15], [0.732, 2.371, 16.579]]}, "notes_on_the_results": {"known_limit": "Where our DFT code holds a lanthanide's 4f shell in the core, it uses pslibrary's PAW files with an added f projector. That projector was set by agreement with VASP, so a repeat in VASP isn't wholly independent. "}, "run_times": ["melt and quench of 2 cells with the learned potential PET-MAD, 64 runs (164 atoms): 2,032 to 6,404 s each on 4 vCPUs (AMD EPYC, Intel Xeon).", "r²SCAN relaxation in our DFT code, 127 runs (164 atoms): 385 to 2,608 s each on 16 vCPUs (AMD EPYC, Intel Xeon).", "HSE06 single point in our DFT code, 4 runs (164 atoms): 927 to 1,540 s each on 16 vCPUs (AMD EPYC)."]}